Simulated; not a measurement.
{"formula": "SrAgP", "space_group": "P6_3/mmc", "property": "dielectric response", "method": {"name": "r²SCAN perturbation theory, at 0 K", "program": "dft", "known_error": "In our tests against measurements, in r²SCAN, electronic permittivities over 5, in transition metals' compounds, were typically 16% too high (12 crystals), and static ones from 20 to 40 were 16% off (20, mostly measured at room temperature)."}, "notes": ["In our tests on crystals that have gaps under 1.5 eV and no Pb or Bi, the electronic permittivity was up to 40% off.", "The indices and the reflectance, at normal incidence, hold well below the gap and above the vibrations, and the polarisability is by Clausius and Mossotti's relation. A single permittivity is a mean over directions, and the single index and the reflectance follow from the mean electronic permittivity. The principal indices are listed lowest first, and the birefringence is their spread.", "Tensors have x along a and y in the plane of a and b, and a Born tensor is that of the atom at its site's listed position, with a row for each direction of the field.", "The listed frequencies are harmonic, at Γ and transverse, with each degenerate set given once. Stability away from Γ wasn't calculated."], "structure": {"cell": {"a": 4.407, "c": 8.318}, "sites": [["Sr", "2a", 0, 0, 0], ["Ag", "2c", "1/3", "2/3", 0.25], ["P", "2d", "1/3", "2/3", 0.75]], "relaxed_in": "r²SCAN", "starting_structure": "a measured one from the Crystallography Open Database"}, "values": {"static_permittivity": 21.4, "electronic_permittivity": 11.0, "ionic_permittivity": 10.4, "refractive_index": 3.32, "principal_refractive_indices": [2.822, 3.538, 3.538], "birefringence": 0.716, "reflectance_below_the_gap": 0.288, "electronic_polarisability_Å3_per_formula_unit": 12.8, "static_permittivity_tensor": [[20.2, 0, 0], [0, 20.2, 0], [0, 0, 23.8]], "electronic_permittivity_tensor": [[12.5, 0, 0], [0, 12.5, 0], [0, 0, 7.97]], "born_charges_e": [{"site": "Sr", "mean": 2.5, "tensor": [[2.33, 0, 0], [0, 2.33, 0], [0, 0, 2.82]]}, {"site": "Ag", "mean": 0.65, "tensor": [[0.98, 0, 0], [0, 0.98, 0], [0, 0, -0.01]]}, {"site": "P", "mean": -3.14, "tensor": [[-3.31, 0, 0], [0, -3.31, 0], [0, 0, -2.81]]}], "infrared_active_frequencies_cm-1": [101, 116, 135, 232], "permittivity_that_each_adds": [1.9, 1.86, 3.38, 3.24], "other_optical_frequencies_cm-1": [77, 86, 93, 167, 179, 241], "highest_polar_longitudinal_frequency_cm-1": 275}, "ground_state": {"method": "r²SCAN", "program": "dft", "energy_above_hull_meV_per_atom": 0, "magnetic_order": "none"}, "notes_on_the_results": {"notes": ["Of the 10.4 that the ions add to the mean permittivity, 3.38 comes from the vibration at 135 cm⁻¹ (kinetic energy 54% Sr, 33% P and 13% Ag), 3.24 from that at 232 cm⁻¹ (84% P and 15% Ag) and 1.90 from that at 101 cm⁻¹ (53% P and 40% Ag). The polar vibrations' mean frequency, weighted by what each adds and taken over inverse squares, is 135 cm⁻¹.", "The lowest optical vibration's kinetic energy is 86% Ag and 14% P, and the highest one's 86% P and 14% Ag.", "The structure's symmetry forbids piezoelectricity.", "The remaining notes are on the crystal's structure and ground state.", "At its size, the gap in r²SCAN is typically 20 to 40% too narrow, by our tests, and can be under half the real one."]}, "run_times": {"this_property": ["r²SCAN DFPT Γ-point phonons, permittivity and Born charges with their ground state (6 atoms, 405 k-points, 864-point k-mesh for the field's response in a reduced basis): 98 s on 16 vCPUs (AMD EPYC)."]}}